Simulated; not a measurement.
{"formula": "Ba3YIr2O9", "space_group": "P6_3/mmc", "property": "band gap", "method": {"name": "HSE06, without phonons or spin–orbit coupling", "program": "dft", "known_error": "In our tests HSE06 and r²SCAN disagreed on which magnets are half-metals, as on Co₂MnSi and Co₂FeSi, and we have no test of one spin's gap against measurement."}, "notes": ["HSE06 exaggerates a metal's splitting of the spins, and can make a half-metal of one that really has no such gap, or no moments.", "The calculation keeps the crystal's symmetry, so it could miss a gap that needs orbitals or charges to order, or atoms to pair.", "Spin–orbit coupling, which is left out, can open a gap in a partly filled 4d or 5d shell.", "An atomic sphere holds only a third to three quarters of a 4d or 5d ion's spin.", "The remaining notes are on the crystal's structure and ground state.", "Without a U, r²SCAN can turn an insulating oxide or halide with moments into a metal.", "r²SCAN can give a metal moments that are too large, or that the real one lacks, and can choose the wrong order."], "caution": "The crystal's structure or ground state is in some doubt; see the notes after the results.", "values": {"band_gap_eV": 0.0, "gap_of_one_spin_eV": 1.33, "sizes_of_the_largest_moments_within_atomic_spheres_μB": {"Ir": 0.19}}, "structure": {"cell": {"a": 5.885, "c": 14.542}, "sites": [["Ba", "2b", 0, 0, 0.25], ["Ba", "4f", "1/3", "2/3", 0.0926], ["Y", "2a", 0, 0, 0], ["Ir", "4f", "1/3", "2/3", 0.6648], ["O", "6h", 0.5086, 0.0172, 0.25], ["O", "12k", 0.1766, 0.3532, 0.5873]], "relaxed_in": "r²SCAN", "starting_structure": "a calculated one from the Materials Project"}, "ground_state": {"method": "r²SCAN", "program": "dft", "energy_above_hull_meV_per_atom": 0, "band_gap_eV": 0.0, "band_gap_with_spin_orbit_eV": 0.0, "magnetic_order": "ferromagnetic", "kind_of_order_is_decided_in_this_method": false}, "notes_on_the_results": {"notes": ["It is a half-metal in HSE06: the majority spin has a gap of 1.33 eV, with the Fermi level about 0.4 eV above the gap's lower edge.", "In r²SCAN it isn't a half-metal.", "The remaining notes are on the crystal's structure and ground state.", "The magnetic order is undecided, since the lowest states are too close to rank with confidence.", "Spin–orbit coupling takes the ground state's density of states at the Fermi level from 0.29 to 0.36 per eV per atom."]}, "run_times": {"this_property": ["HSE06 single point with band energies (30 atoms, 50 k-points, bands at 8 k-points, spin-polarised): 10 min on 32 vCPUs (AMD EPYC).", "PBEsol+U single point (30 atoms, 9 k-points, spin-polarised): 14 s on 4 vCPUs (AMD EPYC).", "HSE06 single point (30 atoms, 50 k-points, spin-polarised): 4.8 min on 16 vCPUs (AMD EPYC).", "Together these used 6.8 vCPU-hours."]}}